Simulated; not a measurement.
{"formula": "BaAu2P4", "space_group": "Fddd", "property": "Seebeck coefficient against doping and temperature", "of": {"carriers": "holes"}, "method": {"name": "Boltzmann equation at a constant relaxation time, on HSE06's bands with spin–orbit coupling, as our own script fitted them to its levels and r²SCAN's", "program": "The DFT code and BoltzTraP2 26.3.1", "known_error": "In our tests on 16 doped crystals with gaps under 1 eV in r²SCAN, it missed 66 measured coefficients by 20 μV/K in the median, and nine in ten by under 70. Our checks add no k-points between the lines that a note describes, so a value can occasionally be off by several times what they show, above all where many bands cross near an edge, as in a supercell."}, "notes": ["Each mass is that of one parabolic band with as many holes and the same conductivity or Seebeck coefficient. Those are of the holes alone, and count the undoped crystal's own among them.", "While one sign of carrier conducts, the coefficient depends on how the relaxation time changes with energy, and not on its length. The second set of values has scattering in proportion to the density of states, which in doped crystals missed measurements by more, nearly always falling short, and sometimes had the wrong sign.", "The highest power factor is sought among the dopings of 10¹⁷ to 10²¹ per cm³ that give the coefficient the carriers' own sign, and leave the Fermi level within 0.5 eV of the gap.", "Doping only moves the Fermi level in the static crystal's bands, which is crude at 10²¹ per cm³. Phonon drag and polarons are left out, and whether the crystal can be so doped or so heated isn't calculated."], "caution": "Some of these results are doubtful; see the notes after them.", "structure": {"origin_choice": 2, "cell": {"a": 6.456, "b": 9.061, "c": 22.313}, "sites": [["Ba", "8a", 0.125, 0.125, 0.125], ["Au", "16g", 0.125, 0.125, 0.2892], ["P", "32h", 0.0638, 0.0116, 0.546]], "relaxed_in": "r²SCAN", "starting_structure": "a measured one from the Crystallography Open Database"}, "values": {"net_doping_per_cm3": [1e+18, 1e+19, 1e+20, 1e+21], "seebeck_coefficient_microvolt_per_K": {"300 K": [525, 326, 133, 22], "600 K": [583, 390, 194, 42], "900 K": [299, 412, 231, 63]}, "seebeck_coefficient_with_scattering_by_density_of_states_microvolt_per_K": {"300 K": [517, 319, 125, 10], "600 K": [571, 378, 181, 18], "900 K": [365, 399, 212, 30]}, "seebeck_coefficient_by_axis_microvolt_per_K": {"a": {"300 K": [524, 326, 133, 21], "600 K": [584, 389, 193, 42], "900 K": [390, 417, 230, 61]}, "b": {"300 K": [525, 327, 134, 22], "600 K": [583, 391, 194, 42], "900 K": [268, 410, 232, 62]}, "c": {"300 K": [null, null, null, null], "600 K": [null, null, null, null], "900 K": [-632, null, null, null]}}, "conductivity_over_relaxation_time_1e18_per_ohm_m_s": {"300 K": [0.1, 0.99, 9.6, 75], "600 K": [0.095, 0.94, 9.2, 74], "900 K": [0.24, 0.92, 8.7, 71]}, "conductivity_over_relaxation_time_by_axis_1e18_per_ohm_m_s": {"a": {"300 K": [0.19, 1.9, 18, 140], "600 K": [0.18, 1.8, 17, 140], "900 K": [0.42, 1.7, 16, 130]}, "b": {"300 K": [0.11, 1.1, 11, 85], "600 K": [0.11, 1.0, 10, 83], "900 K": [0.28, 1.0, 9.8, 80]}, "c": {"300 K": [null, null, null, null], "600 K": [null, null, null, null], "900 K": [0.031, null, null, null]}}, "undoped_seebeck_coefficient_microvolt_per_K": {"600 K": 215, "900 K": 177}, "undoped_seebeck_coefficient_with_scattering_by_density_of_states_microvolt_per_K": {"600 K": 221, "900 K": 280}, "undoped_seebeck_coefficient_by_axis_microvolt_per_K": {"a": {"600 K": 394, "900 K": 305}, "b": {"600 K": 170, "900 K": 135}, "c": {"600 K": -836, "900 K": -616}}, "undoped_conductivity_over_relaxation_time_1e18_per_ohm_m_s": {"600 K": 0.011, "900 K": 0.21}, "undoped_conductivity_over_relaxation_time_by_axis_1e18_per_ohm_m_s": {"a": {"600 K": 0.017, "900 K": 0.34}, "b": {"600 K": 0.013, "900 K": 0.25}, "c": {"600 K": 0.0024, "900 K": 0.042}}, "undoped_carriers_of_each_sign_per_cm3": {"600 K": 7.3e+16, "900 K": 1.6e+18}, "fermi_level_below_the_valence_band_top_eV": {"300 K": [-0.11, -0.04, 0.04, 0.34], "600 K": [-0.25, -0.13, 0.01, 0.33], "900 K": [-0.35, -0.23, -0.03, 0.32]}, "conductivity_mass_in_electron_masses": {"300 K": [0.28, 0.28, 0.29, 0.37], "600 K": [0.3, 0.3, 0.31, 0.38], "900 K": [0.32, 0.32, 0.32, 0.4]}, "seebeck_mass_in_electron_masses": {"300 K": [1.3, 1.3, 1.1, 0.72], "600 K": [1.0, 1.0, 0.98, 0.71], "900 K": [0.93, 0.93, 0.9, 0.71]}, "highest_power_factor_over_relaxation_time_1e10_W_per_m_K2_s": {"300 K": 18, "600 K": 35, "900 K": 51}, "doping_at_that_power_factor_per_cm3": {"300 K": 7e+19, "600 K": 1e+20, "900 K": 2e+20}, "seebeck_coefficient_at_that_power_factor_microvolt_per_K": {"300 K": 167, "600 K": 168, "900 K": 168}, "gap_of_these_bands_eV": 0.74}, "ground_state": {"method": "r²SCAN", "program": "dft", "energy_above_hull_meV_per_atom": 0, "magnetic_order": "none"}, "notes_on_the_results": {"notes": ["The bands are r²SCAN's, corrected by a fit to HSE06's own levels at 36 k-points. Near the edges the fit misses a point that is left out of it by about 6 meV, on average.", "The bands have a gap of 0.74 eV, against a gap of 0.51 eV in r²SCAN with spin–orbit coupling. HSE06 was made self-consistent on a thin k-mesh, which can widen a narrow gap by about 0.05 eV.", "Within 0.3 eV of their top, the valence bands have maxima at the zone-boundary point k = (0.5, 0.5, 0.5) (2 valleys). Here k is in the reciprocal axes of the conventional cell. Valleys with a barrier of under 15 meV between them count as one. Where two bands cross, the interpolation can make the crossing look like a valley.", "The sums count the calculated bands' states within 1.2 eV of the band edges, with BoltzTraP2's limit on the Fermi function's argument (fd._FD_XMAX) set to 60. For the second set, our script finds the mean squared velocity at each energy in bins of 0.005 meV, on up to eight randomly shifted k-meshes.", "BoltzTraP2 interpolated the bands from 887 k-points that symmetry leaves distinct, and misses further points near the edges by about 1 meV. The crystal's lattice planes lie up to 11.2 Å apart, so each k-point near a band edge was put on a line of 12 across the zone, at right angles to those planes. As a check, the sums were repeated with lines of half as many, and with a Fourier series that is smoother from one line to the next, each time with other random shifts. That changes the given tables of Seebeck coefficients and conductivities by 3% or less, with a coefficient's size taken as at least 86 μV/K and at most 500. The values along an axis are null wherever it conducts under 2% as well as the best, since the fit's errors of a few meV can exceed the bands' own dispersion along it.", "The undoped crystal's own electrons and holes change the coefficient by 10 μV/K or more up to 10¹⁹ per cm³ at 900 K, and the second set's often at heavier doping and lower temperature too. Those values hang on the gap, and on giving electrons and holes the same relaxation time.", "The undoped values hang on the gap, and the coefficient above all on the assumption that electrons and holes have the same relaxation time. At 600 K they hold only for a perfect crystal, since a real one's defects can outnumber so few carriers. At 300 K so few carriers cross the gap that they aren't given.", "The values without an axis are for grains of all orientations side by side. It can conduct under 5% as well along c as it does at best, so the coefficient there is of little use, and a few carriers of the other sign can set it.", "The remaining notes are on the crystal's structure and ground state.", "In r²SCAN, a gap as narrow as this crystal's is often half the real one, or less."]}, "run_times": {"this_property": ["r²SCAN+SOC single point with band energies, 14 runs (14 atoms, 64 k-points): from 14 s (bands at 4 k-points) to 3.3 min (bands at 97 k-points) on 16 vCPUs, summing to 14 min.", "Gaussian-process model of a hybrid's correction to the bands, 3 runs: 2 to 3 s each on 4 vCPUs (AMD EPYC), summing to 7 s.", "HSE06+SOC single point with band energies, 2 runs (14 atoms, 15 k-points, light settings): 3.4 min (bands at 18 k-points) and 3.5 min (bands at 12 k-points) on 16 vCPUs (AMD EPYC).", "BoltzTraP2, band interpolation and Boltzmann transport, 3 runs (14 atoms, 7 bands): from 17 s to 30 s (both of those: 887 irreducible k-points) on 4 vCPUs (Intel Xeon), summing to 74 s.", "BoltzTraP2, band interpolation and search for valleys (14 atoms, 7 bands, 604 irreducible k-points): 13 s on 4 vCPUs (Intel Xeon).", "Together these used 5.8 vCPU-hours."]}}